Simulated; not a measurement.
{"formula": "ErW(CN)8·4H2O", "space_group": "P4/nmm", "property": "band gap", "method": {"name": "HSE06, without phonons or spin–orbit coupling", "program": "our DFT code", "known_error": "In our one test on a magnet of a 4d or 5d metal HSE06's gap was about 2 eV wider than the measured one, and in 44 magnetic insulators of 3d metals it missed by 0.7 eV on average."}, "notes": ["Whether the gap is direct is judged in the zone of the magnetic cell, which is twice as large as the crystal's primitive cell and folds its bands.", "Real 4f levels can lie within the gap, and absorb light below it.", "HSE06 with spin–orbit coupling isn't set up here for magnets.", "Spin–orbit coupling, which is left out, may change this gap.", "An atomic sphere holds only a third to three quarters of a 4d or 5d ion's spin.", "The remaining notes are on the crystal's structure and ground state.", "Er is calculated as trivalent, with its 4f electrons held in the core, so their moment and levels are left out. Its PAW file is pslibrary's, regenerated with an added f projector that was set by agreement with VASP.", "r²SCAN+rVV10 can choose the wrong magnetic order, or give one to a crystal that really has none."], "caution": "The crystal's structure or ground state is in some doubt; see the notes after the results.", "values": {"band_gap_eV": 2.01, "gap_type": "direct", "least_direct_gap_eV": 2.01, "band_gap_with_spin_orbit_eV": null, "sizes_of_the_largest_moments_within_atomic_spheres_μB": {"W": 0.4}}, "structure": {"origin_choice": 2, "cell": {"a": 10.393, "c": 7.669}, "sites": [["Er", "2c", 0.25, 0.25, 0.2923], ["W", "2a", 0.75, 0.25, 0], ["C", "8i", 0.25, 0.5529, 0.0807], ["C", "8i", 0.25, 0.6293, 0.772], ["O", "8j", 0.1146, 0.1146, 0.4503], ["N", "8i", 0.25, 0.0522, 0.1301], ["N", "8i", 0.25, 0.5658, 0.6481], ["H", "16k", 0.0433, 0.1501, 0.5181]], "relaxed_in": "r²SCAN+rVV10", "starting_structure": "a measured one from the Crystallography Open Database"}, "ground_state": {"method": "r²SCAN+rVV10", "program": "our DFT code", "energy_above_hull_meV_per_atom": 390, "band_gap_eV": 1.17, "magnetic_order_without_4f_moments": "antiferromagnetic"}, "notes_on_the_results": {"notes": ["The remaining notes are on the crystal's structure and ground state.", "The ground state leaves out spin–orbit coupling, which is strong on W, and can change or remove the moments, and with them the order and any gap."]}, "run_times": {"this_property": ["Our DFT code, HSE06 single point with band energies (120 atoms, 4 k-points, bands at 2 k-points, spin-polarised): 2.7 h on 32 vCPUs (AMD EPYC)."]}}